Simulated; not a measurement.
{"formula": "Ba2OsH6", "space_group": "Fm-3m", "property": "electric field gradients and quadrupole couplings", "method": {"name": "r²SCAN", "program": "dft", "known_error": "In our tests on 74 crystals, 83 quadrupole couplings of various elements lay typically 10% from the measured ones, and within 25% four times in five, though small ones can be far off."}, "notes": ["The gradients are for atoms at rest. Vzz is the tensor's principal value of largest size. A coupling is the size of eQVzz/h, for the isotope's tabulated quadrupole moment Q (Stone, IAEA, INDC(NDS)-0833, 2021).", "Spin–orbit coupling is left out, which can move the gradients at and beside Os. In our tests it moved some heavy elements' by next to nothing, and Bi's in Bi₂Se₃ by over half.", "Our tests had no ²H.", "The remaining notes are on the crystal's structure and ground state.", "The gap in r²SCAN is typically 20 to 30% too narrow, by our tests.", "With spin–orbit coupling a gap in r²SCAN is usually too narrow, so it needn't be nearer the real one than the gap without."], "values": {"sites": {"Ba": {"Vzz_1e21_V_per_m2": 0.0}, "Os": {"Vzz_1e21_V_per_m2": 0.0}, "H": {"Vzz_1e21_V_per_m2": 1.02, "asymmetry": 0.0, "Vzz_axis": "along ⟨100⟩ (towards a neighbouring Os)", "isotope": "2H", "quadrupole_coupling_size_MHz": 0.07, "highest_NQR_line_MHz": 0.053}}}, "structure": {"cell": {"a": 8.056}, "sites": [["Ba", "8c", 0.25, 0.25, 0.25], ["Os", "4a", 0, 0, 0], ["H", "24e", 0.215, 0, 0]], "relaxed_in": "r²SCAN", "starting_structure": "a calculated one from the Materials Project"}, "ground_state": {"method": "r²SCAN", "program": "dft", "energy_above_hull_meV_per_atom": 0, "magnetic_order": "none"}, "notes_on_the_results": {"notes": ["Among the atoms of H, Vzz lies along 3 different directions."]}, "run_times": {"this_property": ["r²SCAN single point with electric field gradients (9 atoms, 7×7×7 k-mesh): 4 s on 4 vCPUs (AMD EPYC)."]}}